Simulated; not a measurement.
{"material": "amorphous Si₇₉Zr₂₁ oxynitride with 50% N", "family": "silicate glasses and oxynitrides", "design": {"base": "Si", "second": "Zr", "second_percent": 21, "third": null, "third_percent": 0, "fourth": null, "fourth_percent": 0, "nitrogen": 50}, "nominal_atomic_percent": {"N": 30.77, "O": 30.77, "Si": 30.38, "Zr": 8.08}, "method": "One cell of this glass, which learned potentials quenched from the melt and DFT then relaxed. One cell's values scatter about the glass's. Springs kept the hot anions from pairing. So fast a quench leaves more disorder than a real glass has, and the composition may really crystallise or unmix. VASP then calculated the cells in r²SCAN+rVV10 at one k-point, without spin. A cell counts as relaxed if no force is over 0.15 eV/Å. A learned potential proposes how the ions follow a strain or a field, and directions in which it slides are pinned. That can leave one cell's modulus a fifth too high. The moduli are Voigt's averages, an upper bound. Neighbours are counted within 1.32 times the cation's usual distance to its three nearest anions, and their means are over the cations. The mean bond length averages each kind of bond's median. The formation energy is from the elements' crystals and molecules, whose runs had their own cutoff and k-meshes, with no correction. The electrons' responses are plain r²SCAN's. The spectrum is of independent electrons on a finer mesh, with the empty bands raised by HSE06's shift. Tauc's line is fitted where α is 30,000 to 200,000 per cm, and no gap is given where it ends well below the cells' lowest transitions. The index is at 633 nm, from ε∞ in a finite field, with that spectrum's dispersion.", "check_against_measurements": {"summary": "Against measurements on dense films and bulk glasses of oxides and oxynitrides, this method's mean error, and its root-mean-square error in a change, were: density 1% low and 5% (45 cases); Young's modulus 18% low and 21% (29 cases); index 1% high and 3% (34 cases); dielectric constant κ 3% low and 37% (76 cases); Tauc gap 13% low and 23% (31 cases, and 1 with no value). Over amorphous materials of all sorts, they were 1% high and 2% for 50 bond lengths, and 1% high and 13% for 53 coordination numbers. No formation energy or thermal conductivity was compared.", "properties": {"density": {"bar": "met", "least_change_taken_as_resolved": "12%"}, "Young's modulus": {"bar": "missed, with an error in a change of 21% (23% among films), against a bar of 11% and 64% for predicting no change", "least_change_taken_as_resolved": "26%"}, "refractive index": {"bar": "missed, with an error in a change of 4.1% among films, against a bar of 3.5% and 19% for predicting no change", "least_change_taken_as_resolved": "7%"}, "dielectric constant κ": {"bar": "missed, with an error in a change of 37% (45% among films), against a bar of 15% and 90% for predicting no change", "least_change_taken_as_resolved": "57%"}, "Tauc gap": {"bar": "missed, with an error in a change of 23%, against a bar of 9% and 39% for predicting no change", "least_change_taken_as_resolved": "26%"}, "mean bond length": {"bar": "missed, with an error in a change of 2.7% among films, against a bar of 2% and 22% for predicting no change", "least_change_taken_as_resolved": "4%"}, "mean coordination number": {"bar": "missed, with an error in a change of 13% (15% among films), against a bar of 10% and 69% for predicting no change", "least_change_taken_as_resolved": "17%"}}}, "atoms_in_the_cell": {"N": 32, "O": 32, "Si": 32, "Zr": 8}, "density_g_per_cm3": 3.343, "youngs_modulus_gpa": 141.456, "mean_coordination": 4.35, "mean_bond_length_angstrom": 1.823, "formation_energy_ev_per_atom": -2.062, "static_dielectric_constant": 10.02, "refractive_index": 1.946, "tauc_gap_ev": 3.363, "bulk_modulus_gpa": 102.956, "shear_modulus_gpa": 55.647, "electronic_dielectric_constant": 3.656, "hse06_gap_between_levels_at_gamma_ev": 3.474, "failures": [], "structure_from_the_learned_potential": {"cubic_cell_side_angstrom": 10.896, "positions_angstrom": {"N": [[3.972, 7.683, 10.128], [3.833, 0.286, 4.522], [5.467, 6.65, 1.501], [7.402, 3.165, 10.826], [1.325, 8.196, 0.227], [8.996, 8.272, 4.841], [6.448, 6.348, 9.622], [5.972, 0.211, 1.003], [2.153, 2.176, 6.267], [10.61, 10.118, 10.698], [5.582, 10.337, 9.132], [8.865, 4.869, 8.446], [4.21, 0.697, 7.352], [7.12, 1.565, 7.94], [8.26, 9.889, 6.814], [6.573, 6.855, 4.235], [2.559, 2.501, 3.587], [1.22, 0.541, 8.001], [10.819, 2.04, 3.651], [9.632, 0.86, 8.721], [5.576, 2.703, 3.182], [2.727, 4.812, 7.134], [10.148, 6.119, 3.497], [0.325, 3.345, 7.811], [7.138, 6.516, 6.775], [6.999, 4.036, 5.332], [2.073, 8.103, 8.012], [0.717, 5.753, 9.358], [1.126, 10.342, 2.254], [0.861, 4.306, 5.044], [3.705, 9.336, 1.525], [9.611, 1.447, 6.315]], "O": [[5.253, 2.361, 9.348], [2.538, 7.564, 3.269], [6.188, 1.26, 5.419], [0.812, 4.286, 2.362], [5.413, 9.661, 6.168], [2.765, 9.976, 9.745], [3.758, 4.779, 3.219], [3.818, 4.676, 9.751], [0.836, 6.95, 5.653], [2.693, 8.903, 5.605], [4.722, 7.287, 7.658], [10.181, 3.576, 10.317], [2.778, 2.335, 9.058], [4.828, 5.782, 5.58], [9.17, 4.012, 1.808], [6.179, 8.762, 0.325], [4.053, 2.781, 0.623], [4.305, 3.316, 5.424], [10.245, 8.534, 2.229], [8.07, 10.41, 10.277], [9.358, 1.5, 0.637], [6.029, 8.969, 2.948], [9.47, 7.575, 7.543], [5.455, 4.661, 7.723], [0.187, 9.262, 6.661], [9.583, 5.497, 6.003], [1.37, 0.124, 4.614], [8.083, 7.417, 2.238], [2.233, 5.811, 0.62], [8.096, 2.015, 3.965], [9.702, 10.833, 3.966], [10.444, 6.111, 0.868]], "Si": [[5.34, 9.662, 1.636], [1.483, 3.746, 6.564], [2.644, 1.407, 7.725], [6.524, 10.244, 10.498], [0.296, 9.308, 1.169], [9.358, 7.646, 3.259], [6.525, 7.334, 2.652], [10.768, 1.63, 7.647], [10.323, 5.111, 2.14], [4.94, 0.296, 5.753], [6.691, 2.612, 4.547], [8.797, 6.104, 7.264], [4.256, 4.573, 6.456], [9.465, 1.474, 4.599], [5.599, 0.98, 8.425], [9.516, 8.818, 6.393], [10.491, 4.444, 8.971], [1.502, 8.212, 6.404], [10.828, 5.746, 5.023], [2.518, 1.312, 4.817], [9.022, 3.101, 0.463], [0.873, 6.471, 0.039], [2.981, 8.831, 0.053], [6.465, 5.57, 5.306], [3.866, 3.11, 9.95], [5.958, 6.3, 8.057], [4.079, 3.309, 3.762], [1.046, 3.311, 3.635], [0.271, 0.357, 3.377], [9.445, 0.368, 10.354], [5.535, 7.165, 10.744], [8.465, 0.605, 7.389]], "Zr": [[2.723, 6.115, 8.817], [0.801, 9.667, 8.943], [6.971, 8.452, 5.54], [4.042, 9.136, 8.092], [3.445, 6.31, 2.116], [5.879, 2.283, 1.19], [2.682, 9.531, 3.548], [7.167, 3.579, 8.834]]}}, "structure_relaxed_by_dft": {"cubic_cell_side_angstrom": 10.874, "positions_angstrom": {"N": [[3.969, 7.679, 10.124], [3.837, 0.281, 4.506], [5.451, 6.616, 1.493], [7.373, 3.16, 10.789], [1.326, 8.182, 0.257], [8.986, 8.265, 4.816], [6.436, 6.356, 9.586], [5.978, 0.196, 1.045], [2.147, 2.172, 6.253], [10.57, 10.096, 10.694], [5.54, 10.311, 9.132], [8.825, 4.862, 8.424], [4.209, 0.705, 7.328], [7.105, 1.558, 7.92], [8.215, 9.871, 6.757], [6.628, 6.787, 4.205], [2.565, 2.5, 3.565], [1.221, 0.546, 7.977], [10.814, 2.043, 3.642], [9.617, 0.832, 8.689], [5.573, 2.715, 3.186], [2.73, 4.809, 7.157], [10.133, 6.102, 3.488], [0.317, 3.344, 7.785], [7.114, 6.524, 6.743], [6.994, 4.001, 5.368], [2.035, 8.085, 8.053], [0.681, 5.757, 9.312], [1.148, 10.322, 2.253], [0.887, 4.314, 5.026], [3.711, 9.298, 1.55], [9.583, 1.447, 6.289]], "O": [[5.249, 2.34, 9.338], [2.527, 7.541, 3.298], [6.203, 1.232, 5.395], [0.83, 4.291, 2.334], [5.391, 9.628, 6.155], [2.738, 9.977, 9.742], [3.76, 4.788, 3.158], [3.871, 4.64, 9.784], [0.842, 6.96, 5.635], [2.718, 8.906, 5.685], [4.637, 7.224, 7.655], [10.148, 3.565, 10.281], [2.772, 2.315, 9.055], [4.835, 5.773, 5.549], [9.15, 3.999, 1.809], [6.172, 8.736, 0.349], [4.033, 2.68, 0.648], [4.279, 3.327, 5.407], [10.243, 8.521, 2.246], [8.031, 10.4, 10.241], [9.327, 1.499, 0.638], [6.029, 8.919, 2.998], [9.439, 7.579, 7.538], [5.448, 4.656, 7.706], [0.177, 9.256, 6.652], [9.582, 5.503, 6.008], [1.374, 0.12, 4.614], [8.082, 7.41, 2.197], [2.226, 5.807, 0.525], [8.08, 2.011, 3.916], [9.682, 10.818, 3.935], [10.402, 6.105, 0.859]], "Si": [[5.346, 9.63, 1.678], [1.492, 3.751, 6.557], [2.643, 1.404, 7.707], [6.491, 10.223, 10.49], [0.298, 9.296, 1.181], [9.342, 7.625, 3.251], [6.533, 7.26, 2.633], [10.748, 1.631, 7.616], [10.302, 5.102, 2.129], [4.938, 0.292, 5.742], [6.689, 2.604, 4.543], [8.764, 6.109, 7.253], [4.244, 4.584, 6.445], [9.447, 1.485, 4.57], [5.591, 0.966, 8.41], [9.484, 8.806, 6.376], [10.455, 4.447, 8.937], [1.491, 8.195, 6.438], [10.82, 5.743, 5.014], [2.523, 1.318, 4.801], [8.992, 3.101, 0.454], [0.834, 6.477, 0.01], [2.979, 8.831, 0.061], [6.478, 5.544, 5.306], [3.863, 3.066, 9.961], [5.936, 6.31, 8.025], [4.073, 3.329, 3.741], [1.061, 3.318, 3.617], [0.283, 0.361, 3.367], [9.409, 0.365, 10.333], [5.533, 7.154, 10.723], [8.435, 0.596, 7.357]], "Zr": [[2.737, 6.082, 8.878], [0.777, 9.686, 8.941], [6.948, 8.477, 5.425], [3.995, 9.107, 8.039], [3.409, 6.325, 2.07], [5.882, 2.27, 1.207], [2.686, 9.509, 3.571], [7.142, 3.587, 8.787]]}}, "run_times": ["melt and quench on the learned potential PET-MAD-S 1.6 (with VASP's single points, to correct its pressure), 6 runs (96 to 104 atoms): 5,525 to 9,764 s each on 4 vCPUs (AMD EPYC).", "r²SCAN+rVV10 relaxation in VASP, 6 runs (96 to 104 atoms): 140 to 504 s each on 16 vCPUs (AMD EPYC, Intel Xeon).", "r²SCAN response to a field in VASP, 4 runs (96 to 104 atoms): 961 to 4,154 s each on 16 vCPUs (AMD EPYC, Intel Xeon).", "r²SCAN+rVV10 force constants in VASP, 4 runs (96 to 104 atoms): 260 to 609 s each on 16 vCPUs (AMD EPYC).", "r²SCAN+rVV10 elastic constants in VASP, 6 runs (96 to 104 atoms): 498 to 1,000 s each on 16 vCPUs (AMD EPYC).", "HSE06 levels in VASP, 4 runs (96 to 104 atoms): 116 to 189 s each on 16 vCPUs (AMD EPYC, Intel Xeon).", "r²SCAN optical spectrum in VASP, 4 runs (96 to 104 atoms): 259 to 756 s each on 16 vCPUs (AMD EPYC, Intel Xeon)."]}